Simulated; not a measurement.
{"formula": "Zr6RuSn2", "space_group": "P-62m", "property": "plasma frequency and Fermi velocity", "method": {"name": "r²SCAN", "program": "The DFT code and BoltzTraP2 26.3.1", "known_error": "In our tests on 28 metals, its plasma frequencies missed the measured ones by 13% in the median and were mostly too high, most of all in the magnets Fe and FeSn, at 1.7 and 2.6 times the measured."}, "notes": ["BoltzTraP2 interpolated the bands from 570 irreducible k-points. The sums over the Fermi surface are at 300 K, without spin–orbit coupling. The plasma frequency is Drude's, unscreened. All electrons are taken to have one mean free path λ, which isn't calculated. Correlations that make electrons heavier are left out."], "values": {"plasma_frequency_eV": 3.64, "rms_fermi_velocity_1e5_m_per_s": 3.12, "resistivity_times_mean_free_path_1e-16_ohm_m2": 12.8, "lowest_plasma_frequency_eV": 2.29, "highest_plasma_frequency_eV": 5.41, "resistivity_times_mean_free_path_along_best_axis_1e-16_ohm_m2": 6.38, "resistivity_times_mean_free_path_along_worst_axis_1e-16_ohm_m2": 25.6}, "structure": {"cell": {"a": 8.068, "c": 3.492}, "sites": [["Zr", "3f", 0.3979, 0, 0], ["Zr", "3g", 0.7512, 0, 0.5], ["Ru", "1a", 0, 0, 0], ["Sn", "2d", "1/3", "2/3", 0.5]], "relaxed_in": "r²SCAN", "starting_structure": "a calculated one from the Alexandria database"}, "ground_state": {"method": "r²SCAN", "program": "dft", "energy_above_hull_meV_per_atom": 29, "magnetic_order": "none"}, "notes_on_the_results": {"notes": ["The plasma frequency is 2.29 eV in the ab plane and 5.41 along c, with a root mean square of 3.64. On their own k-mesh, these sums have 1.14 states per eV and atom at the Fermi level.", "The resistivity times λ is 25.6 × 10⁻¹⁶ Ω m² in the ab plane and 6.38 along c, with a harmonic mean of 12.8."]}, "run_times": {"this_property": ["r²SCAN single point with band energies, 2 runs (9 atoms, 275 k-points): 22 s (bands at 49 k-points) and 25 s (bands at 100 k-points) on 4 vCPUs (AMD EPYC).", "r²SCAN single point with band energies, 5 runs (9 atoms, 275 k-points): from 14 s (bands at 266 k-points) to 26 s (bands at 320 k-points) on 16 vCPUs (AMD EPYC), summing to 1.9 min.", "BoltzTraP2, band interpolation and Boltzmann transport, 4 runs (9 atoms, 10 bands): from 4 s (100 irreducible k-points) to 5 s (570 irreducible k-points) on 4 vCPUs (AMD EPYC), summing to 18 s.", "Together these used 34 vCPU-minutes."]}}